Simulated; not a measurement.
{"formula": "UCoAl", "space_group": "P-62m", "property": "plasma frequency and Fermi velocity", "method": {"name": "r²SCAN", "program": "The DFT code and BoltzTraP2 26.3.1", "known_error": "In our tests on 28 metals, its plasma frequencies missed the measured ones by 13% in the median and were mostly too high, most of all in the magnets Fe and FeSn, at 1.7 and 2.6 times the measured."}, "notes": ["BoltzTraP2 interpolated the bands from 288 irreducible k-points. The sums over the Fermi surface are at 300 K, without spin–orbit coupling. The plasma frequency is Drude's, unscreened. All electrons are taken to have one mean free path λ, which isn't calculated. Correlations that make electrons heavier are left out.", "In reality an actinide's 5f bands are much changed by spin–orbit coupling and by correlation, which are left out, so these figures are only a rough guide wherever those bands reach the Fermi level.", "These are the figures of the magnetic order that is given, and can change much with that order.", "The remaining notes are on the crystal's structure and ground state.", "r²SCAN puts the magnetic metals Cr, Fe and Co too low in energy beside many of their compounds, so one that has been made can seem unstable, most of all where that element is among its competing phases.", "A partly filled 5f shell has several states in r²SCAN, and a calculation can end in one that is up to 0.1 eV per atom above the lowest, with another gap and another ranking of the magnetic orders. In our tests, r²SCAN's volumes for metals with moments on uranium ran from 4% too small to 7% too large.", "DFT can miss strong correlation in the 5f bands of uranium, so the real states at the Fermi level may be quite different.", "r²SCAN can give a metal moments that are too large, or that the real one lacks, and can choose the wrong order."], "caution": "The crystal's structure or ground state is in some doubt; see the notes after the results.", "structure": {"cell": {"a": 6.622, "c": 3.977}, "sites": [["U", "3f", 0.4275, 0, 0], ["Co", "1a", 0, 0, 0], ["Co", "2d", "1/3", "2/3", 0.5], ["Al", "3g", 0.7676, 0, 0.5]], "relaxed_in": "r²SCAN", "starting_structure": "a calculated one from the Materials Project"}, "values": {"plasma_frequency_eV": 2.56, "rms_fermi_velocity_1e5_m_per_s": 2.18, "resistivity_times_mean_free_path_1e-16_ohm_m2": 21.0, "lowest_plasma_frequency_eV": 1.93, "highest_plasma_frequency_eV": 3.49, "resistivity_times_mean_free_path_along_best_axis_1e-16_ohm_m2": 12.6, "resistivity_times_mean_free_path_along_worst_axis_1e-16_ohm_m2": 31.7, "spin_polarisation_of_current_percent": -72}, "ground_state": {"method": "r²SCAN", "program": "dft", "energy_above_hull_meV_per_atom": 69, "magnetic_order": "ferrimagnetic"}, "notes_on_the_results": {"notes": ["The plasma frequency is 1.93 eV in the ab plane and 3.49 along c, with a root mean square of 2.56.", "The resistivity times λ is 31.7 × 10⁻¹⁶ Ω m² in the ab plane and 12.6 along c, with a harmonic mean of 21.0.", "The mean plasma frequency is 0.96 eV for the majority spin and 2.37 eV for the minority spin, which add in squares. In these sums the two spins have 0.47 and 0.42 states per eV and atom, with root-mean-square velocities of 1.12 and 2.94 × 10⁵ m/s. With one relaxation time, the current's spin polarisation is 72%, in favour of the minority spin.", "The remaining notes are on the crystal's structure and ground state.", "The ground state's moments on uranium are the spins alone, without the orbital moments that spin–orbit coupling brings. The real moments on uranium, and their order, may be quite different, and in many such metals they vanish."]}, "run_times": {"this_property": ["r²SCAN single point with band energies, 5 runs (9 atoms, 832 k-points, spin-polarised): from 60 s (bands at 56 k-points) to 1.8 min (bands at 288 k-points) on 16 vCPUs (AMD EPYC), summing to 7.0 min.", "BoltzTraP2, band interpolation and Boltzmann transport, 3 runs (9 atoms): from 6 s (18 bands, 56 irreducible k-points) to 8 s (19 bands, 288 irreducible k-points) on 4 vCPUs (Intel Xeon), summing to 20 s.", "Together these used 1.9 vCPU-hours."]}}